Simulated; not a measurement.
{"formula": "AgPS", "space_group": "Pnma", "property": "point defect", "of": {"defect": "S vacancy"}, "method": {"name": "r²SCAN supercell at one k-point, searched from several starting structures in PBEsol, corrected for its size, and set against HSE06's band edges", "program": "VASP 6.6.1, with our DFT code for the band edges and the permittivity, and pydefect 0.10.1 for the correction", "known_error": "Seven anion vacancies' levels were 0.6 eV from measured ones on average; formation energies were 0.5 eV off for Schottky and Frenkel pairs, nearly all in halides, and a like calculation of neutral oxygen vacancies was 0.8 eV off."}, "notes": ["Charges from +2 to −2 were calculated, in a supercell of 72 atoms whose images lie 11.8 Å apart. There, at one mean-value k-point, away from Γ, VASP relaxed 14 defect structures with PBEsol, and then, with r²SCAN, the best at each charge that the defect held. A relaxation stops, often at its first step in the second functional, once it is predicted to gain under 4 meV more in the first or 8 meV in the second, and that gain is counted. One that runs out of steps may have up to 50 meV left. The size correction (after Kumagai and Oba) uses a static permittivity of 9.6 to 10.6 by axis, from our DFT code's perturbation theory with r²SCAN. That functional gives this crystal a direct gap of only 0.49 eV, so the permittivity is a rough one, from a coarse k-mesh that avoids the points of high symmetry.", "The remaining notes are on the crystal's structure and ground state.", "r²SCAN puts Cu's and Ag's filled d levels too high, so such a compound's gap is typically 0.6 to 1.1 eV too narrow, and can close."], "caution": "Some of these results are doubtful; see the notes after them.", "structure": {"cell": {"a": 11.992, "b": 3.541, "c": 5.878}, "sites": [["Ag", "4c", 0.1468, 0.25, 0.0913], ["P", "4c", 0.0013, 0.25, 0.3739], ["S", "4c", 0.3428, 0.25, 0.2666]], "relaxed_in": "r²SCAN", "starting_structure": "a calculated one from the Alexandria database"}, "values": {"host_band_gap_eV": 0.89, "stable_charges": [0], "transition_levels": [], "formation_energy_with_fermi_level_at_valence_band_top_eV": {"0": 0.78, "-1": 2.04, "-2": 3.51}, "formation_energy_with_fermi_level_in_mid_gap_eV": 0.78, "growth_for_these_energies": {"favours_the_defect": "most", "chemical_potentials_from_elements_at_0_K_eV": {"S": -0.51}, "in_equilibrium_with": ["the phases into which the crystal would decompose, in its place", "elemental Ag", "solid Ag₃P₁₁ from the Materials Project", "solid Ag₃PS₄ from the Materials Project"]}}, "ground_state": {"method": "r²SCAN", "program": "our DFT code", "energy_above_hull_meV_per_atom": 35, "magnetic_order": "none"}, "notes_on_the_results": {"notes": ["Aligned by the mean electrostatic potential, HSE06's valence-band top lies 0.37 eV below r²SCAN's, and its conduction-band bottom 0.14 eV above r²SCAN's, whose gap is 0.37 eV with the supercell's settings. Unless it is said below, a deep level stays put while those edges move, so its depth changes by that edge's shift.", "The defect is neutral at every Fermi level, with no level in the gap. No negative state was found to be stable in the gap (though the crossing (0/−1) lies only 0.38 eV inside the conduction band).", "At a charge of 0, its nearest P (at first 2.07 Å away) moves about 0.2 Å inwards.", "These energies put the crystal 35 meV per atom above its competing phases of other formulas, so it is taken as level with them, which narrows the chemical potentials' range or fixes them.", "At a charge of −1 and −2, where it isn't stable, the last carriers may be the band's own, which only so small a cell holds near the defect."]}, "run_times": {"this_property": ["Our DFT code, r²SCAN single point (12 atoms, 48 k-points): 8 s on 4 vCPUs (AMD EPYC).", "Our DFT code, HSE06 single point with band energies (12 atoms, 64 k-points, bands at 1 k-point): 65 s on 16 vCPUs (AMD EPYC).", "Our DFT code, HSE06 single point (12 atoms, 64 k-points): 46 s on 16 vCPUs (AMD EPYC).", "Our DFT code, r²SCAN single point with band energies (12 atoms, 120 k-points, bands at 4 k-points): 10 s on 4 vCPUs (AMD EPYC).", "Our DFT code, r²SCAN DFPT permittivity and Born charges with their ground state (12 atoms, 30 k-points): 1.8 min on 16 vCPUs (AMD EPYC).", "Our DFT code, r²SCAN DFPT Γ-point phonons with their ground state (12 atoms, 30 k-points): 6.3 min on 16 vCPUs (AMD EPYC).", "pydefect, finite-size charge corrections, 13 runs: 2 to 3 s each on 4 vCPUs, summing to 27 s.", "Its runs, timed or not, include those on the perfect crystal, and any on an element, but not those behind its hull of competing phases."]}}